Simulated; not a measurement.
{"formula": "GaGeO3", "space_group": "P-31m", "property": "doping limits", "method": {"name": "r²SCAN supercells of the charged native defects, at one k-point, corrected for their size, and set against HSE06's band edges", "program": "VASP 6.6.1, with our DFT code for the band edges and the permittivity, and pydefect 0.10.1 for the correction", "known_error": "Where two crystals' limits differed by 0.75 eV or more, the one with the lower value had reached the higher measured carrier density in 26 of 26 p-type pairs, mostly against three oxides, and 36 of 47 n-type ones, and in wide gaps the limits can be too hopeful by 0.7 eV or more."}, "notes": ["A limit is the Fermi level at which the first of these native defects costs nothing, and says nothing of whether a dopant dissolves or is shallow.", "The remaining notes are on the crystal's structure and ground state.", "The gap in r²SCAN is typically 20 to 30% too narrow, by our tests."], "caution": "Some of these results are doubtful; see the notes after them.", "values": {"host_band_gap_eV": 3.93, "p_type_limit_above_valence_band_eV": 2.2, "n_type_limit_below_conduction_band_eV": null, "growth_for_these_limits": "the only one that competing phases leave"}, "structure": {"cell": {"a": 4.956, "c": 5.845}, "sites": [["Ga", "2c", "1/3", "2/3", 0], ["Ge", "2e", 0, 0, 0.2933], ["O", "6k", 0.3378, 0, 0.1868]], "relaxed_in": "r²SCAN", "starting_structure": "a calculated one from the Alexandria database"}, "ground_state": {"method": "r²SCAN", "program": "our DFT code", "energy_above_hull_meV_per_atom": 44, "magnetic_order": "none"}, "notes_on_the_results": {"notes": ["The limits are from vacancies of Ga, Ge and O; the vacancy of a whole Ge₂ group; interstitial Ga, Ge and O; the antisites Ga on Ge, Ga on O, Ge on Ga, Ge on O, O on Ga and O on Ge. Net charges are in brackets, with any spin. The elements' usual charges are no guide here, so each is taken with its electrons paired at growing charges of both signs, up to one that is too great for it, and beyond 4 only as far as its ions' full charges lead. Unpaired electrons are tried where one of those states has a level for them. A listed state needn't be the defect's stable one anywhere in the gap, and at a high charge may include carriers that the host traps beside it. A defect that rebuilds its bonds in a way that wasn't calculated may cost less, which would make a limit too hopeful. No group was calculated as an interstitial. The supercell has 80 atoms, and its images lie 9.9 Å apart. There, at one mean-value k-point, away from Γ, VASP relaxed 175 defect structures with PBEsol, and then, with r²SCAN, each defect's best at each charge that it held. A relaxation stops, often at its first step in the second functional, once it is predicted to gain under 4 meV more in the first or 8 meV in the second, and that gain is counted. One that runs out of steps may have up to 50 meV left. The size correction (after Kumagai and Oba) uses a static permittivity of 8.2 to 11.0 by axis.", "Aligned by the mean electrostatic potential, HSE06's valence-band top lies 0.60 eV below r²SCAN's, and its conduction-band bottom 0.32 eV above r²SCAN's, whose gap is 3.01 eV with the supercell's settings. The chemical potentials are bounded by the crystal's competing phases, calculated in our DFT code with r²SCAN at 0 K, and by O₂ at 1000 K and 1 bar, with free energies from CODATA and the NIST-JANAF tables. Any lower form of its own formula is ignored. These energies put the crystal 44 meV per atom above its competing phases of other formulas, so it is taken as level with them, which narrows the chemical potentials' range or fixes them.", "p-type limit: 2.20 eV, counted from the valence-band top into the gap. With the Fermi level there, Ge on Ga (+) costs nothing. This is with chemical potentials, counted from the elements at 0 K, of −1.13 eV for Ga, 0.00 eV for Ge and −2.73 eV for O, in equilibrium with elemental Ge, solid Ga₂O₃ from the Materials Project and solid GeO₂ from the Materials Project.", "In that growth, with the Fermi level at the valence-band top, the formation energies, in the order in which the donors would pin it, are −2.20 eV for Ge on Ga (+), −3.82 eV for interstitial Ga (3+), −2.53 eV for interstitial Ge (2+), −4.07 eV for interstitial Ge (4+), −3.96 eV for Ge on O (4+), −2.68 eV for Ge on O (3+, spin 1/2), −2.55 eV for interstitial Ge (3+, spin 1/2), −1.60 eV for Ge on O (2+), −1.59 eV for the O vacancy (2+), −2.36 eV for Ga on O (3+), −3.11 eV for Ga on O (4+, spin 1/2), −3.74 eV for Ga on O (5+), −1.39 eV for interstitial Ga (2+, spin 1/2), −3.19 eV for Ge on O (5+, spin 1/2), −3.65 eV for Ge on O (6+), −0.50 eV for Ga on O (2+, spin 1/2), 0.25 eV for interstitial Ga (+), 0.71 eV for the O vacancy (+, spin 1/2), 1.62 eV for interstitial O (2+), 1.17 eV for Ga on Ge (+), 1.37 eV for Ga on O (+), 3.22 eV for interstitial O (+, spin 1/2), 9.52 eV for O on Ge (2+), 11.64 eV for the Ge vacancy (2+), 9.65 eV for the Ga vacancy (+, spin 2), 9.65 eV for O on Ge (+, spin 1/2) and 12.92 eV for O on Ga (+). Where a defect costs more at a greater charge, by these energies it never takes that charge with the Fermi level in the gap. Ge on Ga (+) has 6 O at 1.91 Å, where Ga had 6 O at 1.97 Å.", "n-type limit: not settled, since a calculation gave no energy for the Ge₂ vacancy (4−), which might pin first. The structures that did settle put it at 0.68 eV or more, counted from the conduction-band bottom into the gap. With the Fermi level at that value, Ga on Ge (−) costs nothing. This is in the same growth.", "In that growth, with the Fermi level at the conduction-band bottom, the formation energies, in the order in which the acceptors would pin it, are −0.68 eV for Ga on Ge (−), 0.77 eV for the Ge vacancy (4−), 1.57 eV for the Ga vacancy (3−), 1.77 eV for the Ge vacancy (3−, spin 1/2), 5.20 eV for O on Ga (5−), 4.42 eV for O on Ga (4−, spin 1/2), 2.41 eV for interstitial O (2−), 8.00 eV for the Ge₂ vacancy (6−), 2.84 eV for the Ge vacancy (2−, spin 1), 5.82 eV for O on Ge (4−), 8.48 eV for the Ge₂ vacancy (5−, spin 1/2), 6.85 eV for interstitial Ge (4−), 3.59 eV for the Ga vacancy (2−, spin 1/2), 5.61 eV for interstitial Ge (3−, spin 1/2), 3.98 eV for interstitial Ge (2−), 6.02 eV for O on Ge (3−, spin 1/2), 6.08 eV for O on Ga (3−), 4.27 eV for Ge on O (2−), 2.49 eV for interstitial O (−, spin 1/2), 6.57 eV for O on Ga (2−, spin 1/2), 6.70 eV for O on Ge (2−), 3.57 eV for interstitial Ge (−, spin 1/2), 3.93 eV for Ge on O (−, spin 1/2), 4.79 eV for the Ge vacancy (−, spin 1/2), 5.16 eV for Ga on O (−), 11.98 eV for the Ge₂ vacancy (2−, spin 2), 6.07 eV for the Ga vacancy (−, spin 1), 8.17 eV for O on Ge (−, spin 1/2), 9.41 eV for O on Ga (−) and 14.13 eV for the Ge₂ vacancy (−, spin 3/2). Where a defect costs more at a greater charge, by these energies it never takes that charge with the Fermi level in the gap. For a lower form of the Ge₂ vacancy (−, spin 3/2), the Ge₂ vacancy (3−) and a lower form of interstitial Ge (4−) there is only a rough estimate from PBEsol, by which each would pin the Fermi level later. Ga on Ge (−) has 3 O at 1.86 Å, where Ge had 3 O at 1.79 Å.", "HSE06 often falls short in a gap this wide. DD-RSH-CAM, a hybrid whose exact exchange follows the crystal's screening in r²SCAN, puts the band edges 5.5 eV apart, by our DFT code and without spin–orbit coupling. In oxides that is often 0.5 eV or more too wide. With its edges in place of HSE06's, the same defects would give a p-type limit of 3.19 eV. In our tests on four oxides and nitrides, published n-type limits lay within about 0.2 eV of DD-RSH-CAM's, and three p-type ones between the two hybrids'.", "The Ga vacancy (3+), the Ga vacancy (2+), the Ge vacancy (4+), the Ge vacancy (3+), the Ge vacancy (+), the O vacancy (4+), the O vacancy (3+), the Ge₂ vacancy (2+), the Ge₂ vacancy (+), interstitial O (4+), interstitial O (3+), Ga on Ge (3+), Ga on Ge (2+), Ge on Ga (3+), Ge on Ga (2+), O on Ga (3+), O on Ga (2+), O on Ge (4+) and O on Ge (3+) are left out, since each doesn't hold that charge here, and takes electrons from the valence band or from distant atoms. The O vacancy (2−), the O vacancy (−), the Ge₂ vacancy (8−), the Ge₂ vacancy (7−), interstitial Ga (−), interstitial O (4−), interstitial O (3−), Ga on Ge (3−), Ga on Ge (2−), Ga on O (3−), Ga on O (2−), Ge on Ga (−), Ge on O (4−), Ge on O (3−), O on Ge (6−) and O on Ge (5−) are left out, since each doesn't hold that charge here, and gives electrons to the conduction band or to distant atoms. Whether a defect holds a charge was tested only in PBEsol or r²SCAN, so a state that is left out might be held with the Fermi level between r²SCAN's band edge and HSE06's. A hole or an electron in a wide orbital that is made of a band's own states is taken to move with that band's edge from r²SCAN to HSE06. The formation energies above include that change, which is 1.20 eV for the Ga vacancy (+, spin 2), 2.40 eV for the Ge vacancy (2+), 1.20 eV for O on Ga (+), 0.63 eV for interstitial Ge (4−) and 0.32 eV for interstitial Ge (3−, spin 1/2)."]}, "run_times": {"this_property": ["Our DFT code, r²SCAN single point (10 atoms, 81 k-points): 6 s on 4 vCPUs (Intel Xeon Platinum 8259CL).", "Our DFT code, HSE06 single point with band energies (10 atoms, 81 k-points, bands at 2 k-points): 30 s on 16 vCPUs (AMD EPYC).", "Our DFT code, r²SCAN single point with band energies (10 atoms, 180 k-points, bands at 4 k-points): 7 s on 4 vCPUs (AMD EPYC).", "Our DFT code, r²SCAN DFPT Γ-point phonons, permittivity and Born charges with their ground state (10 atoms, 81 k-points, further k-points of its own for the field's response): 43 s on 4 vCPUs (AMD EPYC 9R45).", "pydefect, finite-size charge corrections, 237 runs: 2 to 4 s each on 4 vCPUs, summing to 12 min.", "Our DFT code, r²SCAN DFPT permittivity and Born charges with their ground state (10 atoms, 81 k-points, further k-points of its own for the field's response): 28 s on 4 vCPUs (Intel Xeon 6975P-C).", "Our DFT code, RPA@r²SCAN dielectric matrix at one q-point with its ground state (10 atoms, 3 k-points, 1,116 empty bands, 150 eV screening cutoff): 7 s on 16 vCPUs (AMD EPYC).", "Our DFT code, DD-RSH-CAM single point (10 atoms, 81 k-points): 18 s on 16 vCPUs (AMD EPYC).", "Our DFT code, DD-RSH-CAM's screened stand-in single point with band energies (10 atoms, 81 k-points, bands at 2 k-points): 37 s on 16 vCPUs (AMD EPYC).", "Its runs, timed or not, include those on the perfect crystal, and any on an element, but not those behind its hull of competing phases."]}}